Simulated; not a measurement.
{"series": "A radical breaks one of a surface atom's bonds (the etchant: OH; the surface: Si(110), with one H on each top Si atom; the site: 1; the atom's end groups: (OH); the atom's bonds to the solid: 3; the atom that the radical attacks: the reacting one; the kind of bond: one to the solid)", "what_changes": "the bond", "about": "These values are gathered from the members' own records, and the series may have further members that aren't given here. A pair of members is compared in the methods that have both. The methods disagree on it if two put it in opposite orders, each by more than any stated margin, and it's otherwise too close to tell if one is within that margin. Signs are counted likewise. A percentage is null where the mean size is within the margin. Agreement between methods doesn't show that they're right.", "quantities": [{"quantity": "the reaction energy, in eV", "methods_and_checks": [{"for": ["to *Si (a back bond)"], "about": "Plane-wave PAW DFT on slabs in the DFT code, with no zero-point terms. A learned potential proposed the structures, r²SCAN+rVV10 converged them, and any other method is a single point on those. For five abstractions of H from silanes and germane by H or Br atoms in the gas, whose measured activation energies are 0.03 to 0.22 eV, r²SCAN+rVV10 and HSE06-D3(BJ) gave no barrier, and CCSD(T) on r²SCAN+rVV10's paths was 67% too low, so all missed our mark. The highest step of one atom's removal didn't predict the measured activation energies of eight whole etches of Si and SiO₂, and missed our mark. Three of those, all by halogens or their atoms, had a stage for which no path to a stable product was found, and the other five were off by 0.8 eV on average (about 80%). RPBE has no dispersion term, so can put a state that dispersion binds, as it does a large adsorbed molecule, far too high. The methods' agreement is therefore also counted without it."}, {"for": ["to *SiH (a chain bond)"], "about": "Plane-wave PAW DFT on slabs in the DFT code, with no zero-point terms. A learned potential proposed the structures, r²SCAN+rVV10 converged them, and any other method is a single point on those. For five abstractions of H from silanes and germane by H or Br atoms in the gas, whose measured activation energies are 0.03 to 0.22 eV, r²SCAN+rVV10 and HSE06-D3(BJ) gave no barrier, and CCSD(T) on r²SCAN+rVV10's paths was 67% too low, so all missed our mark. The highest step of one atom's removal didn't predict the measured activation energies of eight whole etches of Si and SiO₂, and missed our mark. Three of those, all by halogens or their atoms, had a stage for which no path to a stable product was found, and the other five were off by 0.8 eV on average (about 80%). RPBE has no dispersion term, so can put a state that dispersion binds, as it does a large adsorbed molecule, far too high. The methods' agreement is therefore also counted without it. A value “on a cluster” is a hybrid's on the slab, corrected to the named method on a cluster that is cut from it, and so isn't independent of that hybrid's."}], "members": [{"member": "to *Si (a back bond)", "note": "Its own record lists a doubt. A search for the etchant's first reaction there has a record of its own.", "r²SCAN+rVV10": -2.52, "HSE06-D3(BJ)": -2.41, "rev-vdW-DF2": -2.6, "RPBE": -2.18}, {"member": "to *SiH (a chain bond)", "note": "Its own record lists a doubt.", "r²SCAN+rVV10": -2.11, "CCSD(T) on a cluster": -1.9, "HSE06-D3(BJ)": -1.94, "rev-vdW-DF2": -2.18, "RPBE": -1.52, "ωB97M-V on a cluster": -2.0}], "agreement": {"margin": 0.03, "all methods but RPBE and CCSD(T) on a cluster and ωB97M-V on a cluster": {"on_each_member's_sign": {"agree": 2, "disagree": 0}, "on_each_pair's_order": {"agree": 1, "disagree": 0}}, "all methods": {"on_each_member's_sign": {"agree": 2, "disagree": 0}, "on_each_pair's_order": {"agree": 1, "disagree": 0}}, "HSE06-D3(BJ) against r²SCAN+rVV10": {"on_each_member's_sign": {"agree": 2, "disagree": 0}, "on_each_pair's_order": {"agree": 1, "disagree": 0}, "mean_difference": 0.14, "mean_absolute_difference_as_percent_of_the_mean_size": 6.0, "mean_absolute_difference_in_changes_between_members_as_percent_of_their_mean_size": 14.6}, "rev-vdW-DF2 against r²SCAN+rVV10": {"on_each_member's_sign": {"agree": 2, "disagree": 0}, "on_each_pair's_order": {"agree": 1, "disagree": 0}, "mean_difference": -0.075, "mean_absolute_difference_as_percent_of_the_mean_size": 3.2, "mean_absolute_difference_in_changes_between_members_as_percent_of_their_mean_size": 2.4}, "RPBE against r²SCAN+rVV10": {"on_each_member's_sign": {"agree": 2, "disagree": 0}, "on_each_pair's_order": {"agree": 1, "disagree": 0}, "mean_difference": 0.465, "mean_absolute_difference_as_percent_of_the_mean_size": 20.1, "mean_absolute_difference_in_changes_between_members_as_percent_of_their_mean_size": 61.0}}}]}